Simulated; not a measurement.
{"formula": "BiGaO3", "space_group": "Cm", "property": "infrared spectrum", "method": {"name": "r²SCAN, from the harmonic vibrations at Γ and the Born charges", "program": "dft", "known_error": "In our tests of r²SCAN on 200 measured infrared and Raman lines of 41 crystals, half of the frequencies were within 1.6% and nine in ten within 7%, soft ones worst, but no intensity was compared with a measurement."}, "notes": ["By symmetry, the optical modes are 7A′ + 5A″, seen in both Raman and infrared spectra.", "Only a few kinds of bond are examined in naming a mode's motion, so it may also stretch others.", "The lines are at their harmonic, transverse frequencies. Stability away from Γ wasn't calculated. Intensities are areas, averaged over directions and for a mole of the formula as it's written. A relative one has the largest as 100. Brackets give the direction of the field that is absorbed. Only the main shares of the kinetic energy are given.", "r²SCAN can greatly overstate the polar distortion of a salt of Pb or Bi, and the frequencies and the static permittivity may then be well off.", "The values leave out spin–orbit coupling.", "The remaining notes are on the crystal's structure and ground state.", "With spin–orbit coupling a gap in r²SCAN is usually too narrow, so it needn't be nearer the real one than the gap without."], "caution": "Some of these results are doubtful; see the notes after them.", "values": {"infrared_active_lines": 12, "strongest_line_cm-1": 258, "its_intensity_km_per_mol": 1024, "total_intensity_km_per_mol": 4350, "highest_polar_longitudinal_frequency_cm-1": 698, "lines": [{"frequency_cm-1": 89, "symmetry": "A″ (∥ b)", "relative_intensity": 43, "raman_active": true, "kinetic_energy": "O 42%, Bi 32%, Ga 25%"}, {"frequency_cm-1": 113, "symmetry": "A′ (⊥ b)", "relative_intensity": 31, "raman_active": true, "kinetic_energy": "Ga 40%, Bi 36%, O 24%"}, {"frequency_cm-1": 203, "symmetry": "A″ (∥ b)", "relative_intensity": 32, "raman_active": true, "kinetic_energy": "O 61%, Ga 36%"}, {"frequency_cm-1": 226, "symmetry": "A′ (⊥ b)", "relative_intensity": 5, "raman_active": true, "kinetic_energy": "Ga 49%, Bi 33%, O 17%"}, {"frequency_cm-1": 258, "symmetry": "A′ (⊥ b)", "relative_intensity": 100, "raman_active": true, "kinetic_energy": "O 72%, Ga 28%"}, {"frequency_cm-1": 283, "symmetry": "A″ (∥ b)", "relative_intensity": 30, "raman_active": true, "kinetic_energy": "O 90%"}, {"frequency_cm-1": 356, "symmetry": "A′ (⊥ b)", "relative_intensity": 18, "raman_active": true, "kinetic_energy": "O 87%"}, {"frequency_cm-1": 399, "symmetry": "A″ (∥ b)", "relative_intensity": 41, "raman_active": true, "kinetic_energy": "O 96%"}, {"frequency_cm-1": 417, "symmetry": "A′ (⊥ b)", "relative_intensity": 88, "raman_active": true, "kinetic_energy": "O 82%, Ga 16%"}, {"frequency_cm-1": 594, "symmetry": "A″ (∥ b)", "relative_intensity": 7, "raman_active": true, "kinetic_energy": "O 97%", "motion": "stretches Ga–O"}, {"frequency_cm-1": 607, "symmetry": "A′ (⊥ b)", "relative_intensity": 17, "raman_active": true, "kinetic_energy": "O 95%", "motion": "stretches Ga–O"}, {"frequency_cm-1": 650, "symmetry": "A′ (⊥ b)", "relative_intensity": 13, "raman_active": true, "kinetic_energy": "O 94%", "motion": "stretches Ga–O"}]}, "structure": {"cell": {"a": 5.256, "b": 5.232, "c": 4.744, "beta": 92.81}, "sites": [["Bi", "2a", 0, 0, 0], ["Ga", "2a", 0.4519, 0, 0.5629], ["O", "2a", 0.4249, 0, 0.178], ["O", "4b", 0.1993, 0.247, 0.6998]], "relaxed_in": "r²SCAN", "starting_structure": "a calculated one from the Open Quantum Materials Database"}, "ground_state": {"method": "r²SCAN", "program": "dft", "energy_above_hull_meV_per_atom": 28, "magnetic_order": "none"}, "notes_on_the_results": {"notes": ["The second strongest line, at 417 cm⁻¹, is 88% as strong as the strongest, so a small error could make them change places.", "The Born charges, as means over directions and each element's atoms, are 4.40 for Bi, 3.22 for Ga and −2.54 for O. A line's dipole needn't follow from the mean Born charges, since their principal values run from 3.03 to 5.23 for Bi and from −3.09 to −2.02 for O.", "The stiffness against its softest strain is too small, or too uncertain, to tell whether the structure is mechanically stable.", "The remaining notes are on the crystal's structure and ground state.", "The crystal's relaxation moved far from the starting structure.", "Another structure of this formula, a measured one (COD 4002370) in space group Pcca, lies 13 meV per atom below the crystal.", "Without spin–orbit coupling, a wide gap in r²SCAN of an oxide of Bi is typically within about 10% of the measured edge of absorption."]}, "run_times": {"this_property": ["r²SCAN DFPT Γ-point phonons, permittivity and Born charges with their ground state (5 atoms, 144 k-points, further k-points of its own for the field's response): 10 s on 16 vCPUs (AMD EPYC)."]}}